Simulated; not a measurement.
{"material": "amorphous Y₀.₉La₀.₁O₁.₅ on GaN", "family": "amorphous insulators on GaN and silicon carbide", "design": {"channel": "GaN", "host": "Y", "guest": "La", "share": 0.1, "nitrogen": 0}, "what": "one cell of amorphous Y₀.₉La₀.₁O₁.₅", "formula": "La4Y36O60", "method": "Quenched from the melt with the learned potential PET-MAD, which also gave the vibrations, and relaxed with its cell in r²SCAN (our DFT code). The gap with vibrations is from one snapshot, so its difference from the gap at rest is noisy. A gap is at Γ. It passes over one filled level for every 20 anions, and up to as many empty ones that are spread over fewer than ten atoms. The optical permittivity is from r²SCAN in VASP.", "check_against_measurements": {"summary": "Barriers for holes were compared with 18 photoemission values from three groups, mostly of simple oxides on GaN. A change of insulator within one group's values was 0.63 eV off, against 1.03 eV for predicting no change, but among the metal oxides alone it was hardly better than predicting no change. Barriers for electrons failed the same check (1.6 eV off, no better than no change), and oxynitrides, the interface's own dipole and the other properties are unchecked.", "properties": {"barrier for holes": {"bar": "missed, with an error in a change of 0.63 eV, where 0.5 was allowed and predicting no change gives 1.03", "least_change_taken_as_resolved": "0.65 eV"}}, "failed": {"barrier for electrons": "an error in a change of 1.63 eV, against a bar of 0.50 and 1.60 for predicting no change"}}, "known_limit": "Against 12 measured cases on GaN and SiC, ten of this method's conduction edges were within about 0.8 eV, as often high as low. MgO's was about 3 eV too low, and that of an oxide of Al and Ti 1.5 eV too high. So a change in the barrier for electrons between insulators was no better than predicting none.", "caveats": ["By our own rule, a cell is partly crystallised if its cations' strongest Bragg peak is over half a perfect crystal's. Glassy ones have 0.15 to 0.4 of it, and some lie between.", "The hybrid's gaps of these glasses can miss those of real films by about 2 eV either way. Silica's is 9.9 eV against a measured 8.9 (Afanas'ev and Stesmans, 2000), and MgO's barriers on GaN are 2.3 eV for holes and 0.1 for electrons, against a measured 1.2 and 2.8 (Supardan and colleagues, 2019)."], "quench_ps": 13.8, "partly_crystallised": false, "density_g_cm3": 4.849, "optical_permittivity_zz": 3.685, "gap_ev": {"r2scan": 3.504, "hse06": 4.479, "dielectric_dependent_pbe0": 5.397, "dielectric_dependent_pbe0_with_vibrations": 5.123}, "cations": {"La": {"anions_around": 6.25, "median_bond_angstrom": 2.433}, "Y": {"anions_around": 5.889, "median_bond_angstrom": 2.284}}, "largest_force_left_ev_angstrom": 0.026, "structure_from_learned_potential": {"lattice_angstrom": [[11.742, 0.0, 0.0], [0.0, 11.742, 0.0], [0.0, 0.0, 11.742]], "sites_fractional": [["Y", 0.7181, 0.4884, 0.5643], ["Y", 0.3927, 0.8474, 0.8723], ["O", 0.2079, 0.932, 0.8993], ["La", 0.0774, 0.088, 0.249], ["Y", 0.66, 0.6601, 0.8074], ["O", 0.4038, 0.172, 0.3714], ["Y", 0.3927, 0.2711, 0.1973], ["Y", 0.9991, 0.8036, 0.3275], ["O", 0.5507, 0.5818, 0.9495], ["O", 0.5519, 0.1645, 0.5924], ["Y", 0.5805, 0.7286, 0.0888], ["O", 0.8506, 0.3958, 0.6461], ["Y", 0.6943, 0.7484, 0.4574], ["Y", 0.9029, 0.3958, 0.82], ["O", 0.0208, 0.7297, 0.5064], ["O", 0.0365, 0.9093, 0.6868], ["O", 0.2047, 0.2629, 0.2201], ["Y", 0.0879, 0.8788, 0.0404], ["O", 0.7263, 0.05, 0.0294], ["O", 0.3081, 0.4948, 0.7993], ["Y", 0.8722, 0.5039, 0.2698], ["Y", 0.0786, 0.0494, 0.8023], ["Y", 0.9216, 0.7569, 0.6841], ["O", 0.5932, 0.833, 0.9148], ["O", 0.8879, 0.1358, 0.206], ["O", 0.5217, 0.3891, 0.1015], ["O", 0.4553, 0.7526, 0.7233], ["O", 0.8194, 0.8442, 0.3614], ["Y", 0.3312, 0.8445, 0.2127], ["O", 0.107, 0.1922, 0.4306], ["Y", 0.6941, 0.431, 0.0249], ["O", 0.4127, 0.412, 0.3246], ["La", 0.5892, 0.4969, 0.2786], ["O", 0.3202, 0.2899, 0.0145], ["La", 0.7743, 0.2386, 0.3393], ["Y", 0.9656, 0.2686, 0.5598], ["Y", 0.8889, 0.1479, 0.0228], ["Y", 0.2813, 0.0972, 0.9971], ["O", 0.7488, 0.963, 0.7145], ["Y", 0.154, 0.8577, 0.5591], ["O", 0.7643, 0.8163, 0.0722], ["O", 0.0386, 0.4329, 0.1822], ["Y", 0.8645, 0.6739, 0.0278], ["Y", 0.127, 0.5788, 0.5499], ["Y", 0.1287, 0.6016, 0.1682], ["Y", 0.6981, 0.0492, 0.5648], ["O", 0.9737, 0.9236, 0.1834], ["O", 0.0276, 0.2231, 0.7317], ["O", 0.3072, 0.9681, 0.6124], ["O", 0.7986, 0.5338, 0.9011], ["O", 0.5778, 0.8959, 0.1991], ["O", 0.7485, 0.3817, 0.2005], ["O", 0.3552, 0.4658, 0.5404], ["O", 0.1676, 0.771, 0.2171], ["O", 0.5881, 0.9089, 0.49], ["O", 0.4075, 0.8185, 0.0473], ["O", 0.593, 0.5167, 0.7008], ["Y", 0.2607, 0.0911, 0.4634], ["Y", 0.4552, 0.3097, 0.491], ["O", 0.9329, 0.3744, 0.393], ["O", 0.5115, 0.6631, 0.4857], ["Y", 0.1491, 0.5817, 0.8726], ["O", 0.4396, 0.0953, 0.1458], ["O", 0.0836, 0.163, 0.0225], ["O", 0.1733, 0.5497, 0.358], ["O", 0.8329, 0.7503, 0.8481], ["Y", 0.3582, 0.584, 0.3897], ["Y", 0.7818, 0.9504, 0.2108], ["O", 0.2157, 0.9846, 0.1368], ["O", 0.2395, 0.5208, 0.0386], ["O", 0.6274, 0.3738, 0.4408], ["O", 0.1124, 0.397, 0.5687], ["O", 0.3108, 0.2239, 0.5957], ["O", 0.056, 0.6283, 0.7198], ["O", 0.2441, 0.1605, 0.8147], ["O", 0.4495, 0.6626, 0.2366], ["O", 0.0816, 0.4134, 0.8773], ["O", 0.7182, 0.5899, 0.1295], ["Y", 0.772, 0.9192, 0.89], ["Y", 0.4317, 0.8268, 0.5436], ["O", 0.2745, 0.7016, 0.5438], ["O", 0.8332, 0.1574, 0.5094], ["O", 0.0605, 0.6929, 0.9979], ["O", 0.9528, 0.6585, 0.2096], ["Y", 0.5515, 0.996, 0.0414], ["O", 0.8166, 0.2998, 0.9486], ["Y", 0.1402, 0.3383, 0.0518], ["Y", 0.1954, 0.3192, 0.7218], ["Y", 0.4234, 0.5744, 0.6668], ["La", 0.4135, 0.1061, 0.7159], ["O", 0.7577, 0.6799, 0.6211], ["O", 0.4349, 0.027, 0.8986], ["O", 0.7448, 0.5777, 0.3917], ["O", 0.9515, 0.9881, 0.9281], ["Y", 0.1194, 0.366, 0.3537], ["O", 0.686, 0.0697, 0.3353], ["O", 0.3637, 0.9195, 0.3843], ["Y", 0.5147, 0.0193, 0.3291], ["Y", 0.4016, 0.4627, 0.9732], ["O", 0.1169, 0.9509, 0.4077]]}, "structure_after_r2scan": {"lattice_angstrom": [[11.68, 0.278, 0.16], [0.278, 11.815, 0.1], [0.16, 0.1, 11.713]], "sites_fractional": [["Y", 0.7133, 0.4876, 0.5649], ["Y", 0.3983, 0.8476, 0.8776], ["O", 0.2146, 0.9318, 0.902], ["La", 0.0715, 0.0923, 0.2481], ["Y", 0.665, 0.6584, 0.8086], ["O", 0.4066, 0.1722, 0.3719], ["Y", 0.3933, 0.2711, 0.1967], ["Y", 0.9989, 0.8044, 0.3265], ["O", 0.55, 0.5862, 0.9565], ["O", 0.5564, 0.1528, 0.5921], ["Y", 0.5842, 0.7297, 0.092], ["O", 0.8457, 0.3934, 0.648], ["Y", 0.6938, 0.7448, 0.4568], ["Y", 0.9041, 0.3957, 0.8179], ["O", 0.0189, 0.7366, 0.5059], ["O", 0.0398, 0.9126, 0.6864], ["O", 0.2051, 0.2627, 0.2209], ["Y", 0.09, 0.8784, 0.042], ["O", 0.7259, 0.0499, 0.0225], ["O", 0.3115, 0.5004, 0.8026], ["Y", 0.8694, 0.5058, 0.2663], ["Y", 0.0865, 0.045, 0.7982], ["Y", 0.9104, 0.774, 0.6762], ["O", 0.5997, 0.8307, 0.9109], ["O", 0.8778, 0.1351, 0.2028], ["O", 0.5222, 0.3881, 0.1027], ["O", 0.448, 0.7541, 0.7236], ["O", 0.817, 0.8479, 0.3665], ["Y", 0.3264, 0.8496, 0.2173], ["O", 0.1043, 0.1932, 0.4317], ["Y", 0.6945, 0.4345, 0.0263], ["O", 0.4088, 0.41, 0.3268], ["La", 0.5854, 0.496, 0.2807], ["O", 0.3235, 0.2897, 0.0131], ["La", 0.7708, 0.2395, 0.3437], ["Y", 0.9627, 0.2666, 0.5603], ["Y", 0.8869, 0.1471, 0.0191], ["Y", 0.2809, 0.0993, 0.9985], ["O", 0.7764, 0.9298, 0.6951], ["Y", 0.1514, 0.8585, 0.5531], ["O", 0.7713, 0.82, 0.0677], ["O", 0.0398, 0.4381, 0.1828], ["Y", 0.8691, 0.6729, 0.0254], ["Y", 0.1232, 0.5805, 0.5527], ["Y", 0.1298, 0.6022, 0.1697], ["Y", 0.7074, 0.0359, 0.5539], ["O", 0.9727, 0.9267, 0.1834], ["O", 0.0276, 0.2239, 0.7331], ["O", 0.2978, 0.9685, 0.61], ["O", 0.7995, 0.5351, 0.9014], ["O", 0.5876, 0.8962, 0.202], ["O", 0.7482, 0.384, 0.2025], ["O", 0.3541, 0.4665, 0.5469], ["O", 0.1682, 0.771, 0.211], ["O", 0.5836, 0.9043, 0.4931], ["O", 0.417, 0.8315, 0.0555], ["O", 0.5933, 0.5167, 0.709], ["Y", 0.2602, 0.0924, 0.4605], ["Y", 0.4528, 0.3067, 0.4914], ["O", 0.9282, 0.3718, 0.3918], ["O", 0.5107, 0.6577, 0.489], ["Y", 0.1471, 0.5831, 0.8693], ["O", 0.4381, 0.0935, 0.1476], ["O", 0.0808, 0.1685, 0.0288], ["O", 0.1709, 0.5503, 0.3592], ["O", 0.8381, 0.7465, 0.8479], ["Y", 0.3538, 0.5838, 0.3937], ["Y", 0.7818, 0.9528, 0.2094], ["O", 0.2128, 0.9866, 0.1375], ["O", 0.2382, 0.518, 0.0377], ["O", 0.6239, 0.3737, 0.4457], ["O", 0.1056, 0.3983, 0.5674], ["O", 0.3078, 0.2216, 0.5925], ["O", 0.0567, 0.6347, 0.719], ["O", 0.2437, 0.1607, 0.8162], ["O", 0.4503, 0.6645, 0.2405], ["O", 0.0821, 0.4153, 0.8752], ["O", 0.7228, 0.5917, 0.1303], ["Y", 0.7783, 0.9161, 0.8867], ["Y", 0.4277, 0.8238, 0.543], ["O", 0.2725, 0.701, 0.5397], ["O", 0.835, 0.1547, 0.5121], ["O", 0.0628, 0.6954, 0.9995], ["O", 0.9515, 0.6618, 0.2132], ["Y", 0.5525, 0.9945, 0.0407], ["O", 0.8151, 0.3019, 0.9468], ["Y", 0.1402, 0.341, 0.0514], ["Y", 0.191, 0.3181, 0.7211], ["Y", 0.4243, 0.5766, 0.6676], ["La", 0.4109, 0.0971, 0.7099], ["O", 0.7554, 0.6752, 0.6207], ["O", 0.438, 0.0264, 0.8974], ["O", 0.7398, 0.5757, 0.391], ["O", 0.9558, 0.9888, 0.9251], ["Y", 0.1179, 0.3679, 0.3561], ["O", 0.6857, 0.0685, 0.3455], ["O", 0.3633, 0.9221, 0.3851], ["Y", 0.5163, 0.016, 0.3314], ["Y", 0.4036, 0.4625, 0.9719], ["O", 0.1159, 0.9513, 0.3989]]}, "run_times": ["r²SCAN and HSE06 on the channel's crystal in our DFT code (4 atoms): 11 s on 16 vCPUs (Intel Xeon).", "melt, quench and vibrations of the glass with PET-MAD, 6 runs (100 atoms): 885 to 1,551 s each on 4 vCPUs (AMD EPYC, Intel Xeon).", "r²SCAN relaxation of the glass in our DFT code, 6 runs (100 atoms): 104 to 495 s each on 16 vCPUs (AMD EPYC, Intel Xeon).", "levels of the glass in our DFT code, once with HSE06 and twice with dielectric-dependent PBE0, 6 runs (100 atoms): 211 to 516 s each on 16 vCPUs (AMD EPYC, Intel Xeon).", "melt and quench of the insulator on the channel with PET-MAD, 10 runs (277 atoms): 616 to 2,309 s each on 16 vCPUs (AMD EPYC, Intel Xeon).", "r²SCAN relaxation of the stack in our DFT code, 10 runs (367 atoms): 325 to 949 s each on 16 vCPUs (AMD EPYC, Intel Xeon)."]}